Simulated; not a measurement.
{"formula": "Al4CON2", "space_group": "I-42m", "property": "relaxed structure and formation energy", "method": {"name": "r²SCAN", "program": "dft", "known_error": "On compounds other than oxides and halides in our tests, it missed measured formation enthalpies by 0.06 eV per atom and volumes by 1.6% on average. Its competing phases and elements may have used any of our builds. Put on one zero, their energies agreed within 0.13 meV per atom in nine of ten, but about one magnetic run in fifty ended in another state."}, "notes": ["A learned potential took the relaxation's first steps, and DFT finished it. No distortion of lower symmetry was looked for, except any that an order of spins or orbitals brings, so the crystal may be unstable against one.", "The hull is built from a list of measured and predicted phases of these elements, in the same method. Most of those were relaxed by a learned potential and then loosely by DFT, which in a few left the potential's cell as it was.", "The formation energy is relative to fcc Al, graphite, O₂ molecules and N₂ molecules.", "Our list of phases has no other structure of this formula, so none was compared.", "The gap in r²SCAN is typically 20 to 30% too narrow, by our tests."], "structure": {"cell": {"a": 4.391, "c": 8.96}, "sites": [["Al", "8i", 0.2441, 0.2441, 0.1277], ["C", "2a", 0, 0, 0], ["O", "2b", 0, 0, 0.5], ["N", "4d", 0, 0.5, 0.25]], "relaxed_in": "r²SCAN", "before_relaxation": {"source": "a calculated one from the Alexandria database", "space_group": "I-42m", "cell": {"a": 4.424, "c": 9.024}, "sites": [["Al", "8i", 0.2438, 0.2438, 0.1278], ["C", "2a", 0, 0, 0], ["O", "2b", 0, 0, 0.5], ["N", "4d", 0, 0.5, 0.25]]}}, "values": {"formation_energy_eV_per_atom": -1.498, "energy_above_hull_meV_per_atom": 72, "cohesive_energy_eV_per_atom": 5.8, "band_gap_eV": 2.48, "gap_is_direct": false, "least_direct_gap_eV": 3.04, "density_g_per_cm3": 3.15, "volume_Å3_per_atom": 10.8, "magnetic_order": "none", "dimensions_of_bonding": 3, "is_polar": false, "nearest_neighbours_Å": {"Al–C": 1.9, "Al–N": 1.9, "Al–O": 1.96}, "neighbours": {"Al": "1 C at 1.90 Å, 2 N at 1.90 Å and 1 O at 1.96 Å [AlCN₂O tetrahedron]", "C": "4 Al at 1.90 Å", "O": "4 Al at 1.96 Å", "N": "4 Al at 1.90 Å"}, "shortest_distances_of_other_pairs_Å": {"Al–Al": 3.03}, "lowest_mixture_of_other_formulas": [{"formula": "AlN", "space_group": "P6_3mc", "share_of_atoms": 0.5, "formation_energy_eV_per_atom": -1.631, "structure_is_from": "the Materials Project"}, {"formula": "Al4CO4", "space_group": "Cmc2_1", "share_of_atoms": 0.281, "formation_energy_eV_per_atom": -2.51, "structure_is_from": "the Materials Project"}, {"formula": "Al4C3", "space_group": "R-3m", "share_of_atoms": 0.219, "formation_energy_eV_per_atom": -0.22, "structure_is_from": "the Materials Project"}], "energy_above_that_mixture_meV_per_atom": 72}, "notes_on_the_results": {"notes": ["Through its 1 C, 1 O and 2 N, Al shares corners with 12 Al (Al–C/N/O–Al 106 to 111°).", "No moments survive from a start with parallel spins.", "The band gap is indirect, from the zone-boundary point k = (0.5, 0.5, 0) to the zone-boundary point k = (0, 0, 1). The least direct gap lies at the zone-boundary point k = (0, 0, 1). Here k is in the reciprocal axes of the conventional cell."]}, "run_times": {"relaxation_and_ground_state": ["The learned potential PET-MAD, first guess at the structure, which DFT may not use (8 atoms): 13 s on 4 vCPUs (Intel Xeon).", "r²SCAN single point, 2 runs (8 atoms): 7 s (128 k-points, spin-polarised) and 8 s (432 k-points) on 4 vCPUs (AMD EPYC).", "r²SCAN relaxation (8 atoms, 128 k-points, 5 steps): 7 s on 4 vCPUs (AMD EPYC).", "r²SCAN single point with band energies, 2 runs (8 atoms, 128 k-points): 6 s (bands at 70 k-points) and 6 s (bands at 7 k-points) on 4 vCPUs (AMD EPYC).", "Together these used 3.1 vCPU-minutes."]}}